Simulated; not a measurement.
{"formula": "Fe3Ir13", "space_group": "Amm2", "property": "magnetic moments under pressure", "method": {"name": "r²SCAN, from cells of slightly less and more volume with the shape and atoms relaxed, at 0 K", "program": "dft", "known_error": "In our tests of r²SCAN on three strongly magnetic metals, the net moment's fall with pressure was within 12% of the measured one in two of them, but three times too small in YFe₂, and in 29 crystals whose d ln m/d ln V was 1 or more, another meta-GGA found no magnetic order in half, and typically differed by a factor of two in the rest."}, "notes": ["The values leave out spin–orbit coupling.", "The remaining notes are on the crystal's structure and ground state.", "r²SCAN puts the magnetic metals Cr, Fe and Co too low in energy beside many of their compounds, so one that has been made can seem unstable, most of all where that element is among its competing phases.", "r²SCAN can give a metal moments that are too large, or that the real one lacks, and can choose the wrong order."], "structure": {"cell": {"a": 7.654, "b": 7.569, "c": 7.679}, "sites": [["Fe", "2a", 0, 0, 0], ["Fe", "4c", 0.2519, 0, 0.2594], ["Ir", "2a", 0, 0, 0.5074], ["Ir", "2b", 0.5, 0, 0.0035], ["Ir", "2b", 0.5, 0, 0.5042], ["Ir", "4c", 0.249, 0, 0.7568], ["Ir", "4d", 0, 0.2456, 0.2536], ["Ir", "4e", 0.5, 0.2475, 0.2556], ["Ir", "8f", 0.2492, 0.2478, 0.0068]], "relaxed_in": "r²SCAN", "starting_structure": "a calculated one from the Alexandria database"}, "values": {"log_moment_slope_with_log_volume": 0.8, "hydrostatic_bulk_modulus_GPa": 320}, "ground_state": {"method": "r²SCAN", "program": "dft", "energy_above_hull_meV_per_atom": 29, "magnetic_order": "antiferromagnetic"}, "notes_on_the_results": {"notes": ["With 2% less and more volume (steps of 0.02 in ln V), and the shape and atoms relaxed, in the same magnetic order, the pressure changes by +6.71 and −6.08 GPa, which is a bulk modulus of 320 GPa. Each 1% of volume changes a by 0.35%, b by 0.33% and c by 0.32%.", "The integral of the spin density's size, which is 0.74 μB per atom, changes by −1.66% when squeezed and by +1.53% when stretched, so d ln m/d ln V is 0.80."]}, "run_times": {"this_property": ["r²SCAN relaxation in a fixed cell, 6 runs (32 atoms, 200 k-points, spin-polarised): from 81 s (3 steps) to 3.3 min (5 steps) on 16 vCPUs (AMD EPYC), summing to 14 min."]}}